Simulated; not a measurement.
{"formula": "C15H15ClCuN3", "space_group": "Cmc2_1", "property": "Bader charges", "method": {"name": "r²SCAN+rVV10, with Bader's analysis of the density", "program": "our DFT code", "known_error": "In our tests on over 100 crystals, our DFT code's and VASP's mean charges of an element differed by 0.01 e in the median, and by about 0.3 e at most, in perchlorates, where our DFT code's match a calculation with all the electrons."}, "notes": ["Sites are numbered by element in the order of the structure's list, and are given only where an element's atoms differ by 0.05 e or more.", "A Bader charge is not an oxidation state: in a salt it's usually smaller, and in an alloy it also counts how the atoms share the space.", "Our own script averages the atoms' charges, and gives any maximum of the density on a bond between two like atoms of a non-metal or metalloid to those atoms.", "The remaining notes are on the crystal's structure and ground state.", "r²SCAN binds monovalent Cu in halides too weakly against divalent Cu and the metal, by 0.3 to 0.5 eV for each Cu atom in our tests against measurement. So it makes the real CuCl, CuBr and CuI unstable, and halides with less Cu too stable.", "r²SCAN+rVV10 puts Cu's and Ag's filled d levels too high, so such a compound's gap is typically 0.6 to 1.1 eV too narrow, and can close."], "values": {"mean_charges_e": {"N": -1.32, "H": 0.09, "Cu": 0.75, "C": 0.18, "Cl": -0.75}, "charges_of_unlike_sites_e": {"C1": 0.5, "C2": -0.02, "C3": 0.5, "C4": -0.03, "C5": -0.03, "C6": 0.48, "C7": 0.5, "C8": -0.04, "C9": -0.03, "C10": -0.03}, "mean_basin_volumes_Å3": {"N": 13.3, "H": 6.3, "Cu": 13.0, "C": 11.7, "Cl": 31.1}}, "structure": {"cell": {"a": 13.936, "b": 9.708, "c": 11.438}, "sites": [["N", "4a", 0, 0.2167, 0], ["N", "8b", 0.1207, 0.0283, 0.3598], ["H", "4a", 0, 0.0692, 0.1312], ["H", "4a", 0, 0.2376, 0.2932], ["H", "4a", 0, 0.377, 0.8833], ["H", "4a", 0, 0.4384, 0.5374], ["H", "4a", 0, 0.4915, 0.2451], ["H", "8b", 0.0937, 0.1292, 0.5164], ["H", "8b", 0.1597, 0.0594, 0.7031], ["H", "8b", 0.1466, 0.2548, 0.839], ["H", "8b", 0.1883, 0.4241, 0.684], ["H", "8b", 0.2418, 0.2701, 0.5107], ["Cu", "4a", 0, 0.0777, 0.8726], ["C", "4a", 0, 0.1791, 0.1133], ["C", "4a", 0, 0.2741, 0.2039], ["C", "4a", 0, 0.3523, 0.9757], ["C", "4a", 0, 0.4136, 0.1775], ["C", "4a", 0, 0.4534, 0.0608], ["C", "8b", 0.144, 0.1192, 0.4442], ["C", "8b", 0.1811, 0.0151, 0.2688], ["C", "8b", 0.2116, 0.3154, 0.8458], ["C", "8b", 0.2266, 0.1985, 0.4403], ["C", "8b", 0.235, 0.4093, 0.7587], ["Cl", "4a", 0, 0.2139, 0.6948]], "relaxed_in": "r²SCAN+rVV10", "starting_structure": "a measured one from the Crystallography Open Database"}, "ground_state": {"method": "r²SCAN+rVV10", "program": "our DFT code", "energy_above_hull_meV_per_atom": 208, "magnetic_order": "none"}, "notes_on_the_results": {"notes": ["The basins leave out 9% of the cell, where the density is under 0.001 electrons per bohr³.", "The remaining notes are on the crystal's structure and ground state.", "Its volume ends 6% smaller than in the measured structure from which it began. The calculation leaves out thermal and zero-point expansion."]}, "run_times": {"this_property": ["Our DFT code, r²SCAN+rVV10 single point with Bader charges (70 atoms, 48 k-points): 72 s on 16 vCPUs (Intel Xeon)."]}}